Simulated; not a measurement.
{"formula": "DyNiAl4", "space_group": "Cmcm", "property": "plasma frequency and Fermi velocity", "method": {"name": "r²SCAN", "program": "Our DFT code and BoltzTraP2 26.3.1", "known_error": "In our tests on 28 metals, its plasma frequencies missed the measured ones by 13% in the median and were mostly too high, most of all in the magnets Fe and FeSn, at 1.7 and 2.6 times the measured."}, "notes": ["BoltzTraP2 interpolated the bands from 1224 irreducible k-points. The sums over the Fermi surface are at 300 K, without spin–orbit coupling. The plasma frequency is Drude's, unscreened. All electrons are taken to have one mean free path λ, which isn't calculated. Correlations that make electrons heavier are left out.", "The remaining notes are on the crystal's structure and ground state.", "Dy is calculated as trivalent, with its 4f electrons held in the core, so their moment and levels are left out. Its PAW file is pslibrary's, regenerated with an added f projector that was set by agreement with VASP."], "values": {"plasma_frequency_eV": 4.41, "rms_fermi_velocity_1e5_m_per_s": 6.16, "resistivity_times_mean_free_path_1e-16_ohm_m2": 16.7, "lowest_plasma_frequency_eV": 2.96, "highest_plasma_frequency_eV": 5.18, "resistivity_times_mean_free_path_along_best_axis_1e-16_ohm_m2": 12.3, "resistivity_times_mean_free_path_along_worst_axis_1e-16_ohm_m2": 32.7}, "structure": {"cell": {"a": 4.038, "b": 15.335, "c": 6.571}, "sites": [["Dy", "4c", 0, 0.3822, 0.25], ["Ni", "4c", 0, 0.7265, 0.25], ["Al", "4a", 0, 0, 0], ["Al", "4c", 0, 0.577, 0.25], ["Al", "8f", 0, 0.1894, 0.0532]], "relaxed_in": "r²SCAN", "starting_structure": "a calculated one from the Materials Project"}, "ground_state": {"method": "r²SCAN", "program": "our DFT code", "energy_above_hull_meV_per_atom": 0, "magnetic_order_without_4f_moments": "none"}, "notes_on_the_results": {"notes": ["The plasma frequency is 5.18 eV along a, 4.78 along c and 2.96 along b, with a root mean square of 4.41. On their own k-mesh, these sums have 0.33 states per eV and atom at the Fermi level.", "The resistivity times λ is 12.3 × 10⁻¹⁶ Ω m² along a, 14.7 along c and 32.7 along b, with a harmonic mean of 16.7."]}, "run_times": {"this_property": ["Our DFT code, r²SCAN single point with band energies, 7 runs (12 atoms, 240 k-points): from 9 s (bands at 80 k-points) to 24 s (bands at 1,224 k-points) on 16 vCPUs, summing to 1.8 min.", "BoltzTraP2, band interpolation and Boltzmann transport, 4 runs (12 atoms, 7 bands): from 6 s (80 irreducible k-points) to 13 s (1,224 irreducible k-points) on 4 vCPUs (AMD EPYC), summing to 33 s.", "Together these used 30 vCPU-minutes."]}}